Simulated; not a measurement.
{"formula": "La2IrCuSn4", "space_group": "Amm2", "property": "electric field gradients and quadrupole couplings", "method": {"name": "r²SCAN", "program": "dft", "known_error": "These runs use's own PAW data, which differ from the ground state's."}, "notes": ["The gradients are for atoms at rest. Vzz is the tensor's principal value of largest size. A coupling is the size of eQVzz/h, for the isotope's tabulated quadrupole moment Q (Stone, IAEA, INDC(NDS)-0833, 2021). A site's number counts its element's sites in the structure's order.", "Spin–orbit coupling is left out, which can move the gradients at and beside Ir and Sn. In our tests it moved some heavy elements' by next to nothing, and Bi's in Bi₂Se₃ by over half."], "caution": "Some of these results are doubtful; see the notes after them.", "values": {"sites": {"La1": {"Vzz_1e21_V_per_m2": 2.44, "asymmetry": 0.53, "isotope": "139La", "quadrupole_coupling_size_MHz": 12.1, "highest_NQR_line_MHz": 2.52}, "La2": {"Vzz_1e21_V_per_m2": 6.73, "asymmetry": 0.37, "isotope": "139La", "quadrupole_coupling_size_MHz": 33.5, "highest_NQR_line_MHz": 7.09}, "Ir": {"Vzz_1e21_V_per_m2": -2.56, "asymmetry": 0.09, "Vzz_axis": "along a", "isotope": "191Ir", "quadrupole_coupling_size_MHz": 50.4, "highest_NQR_line_MHz": 25.3}, "Cu": {"Vzz_1e21_V_per_m2": -0.58, "asymmetry": 0.48, "isotope": "63Cu", "quadrupole_coupling_size_MHz": 3.08, "highest_NQR_line_MHz": 1.6}, "Sn1": {"Vzz_1e21_V_per_m2": 21.6, "asymmetry": 0.49}, "Sn2": {"Vzz_1e21_V_per_m2": 10.8, "asymmetry": 0.46}, "Sn3": {"Vzz_1e21_V_per_m2": 14.1, "asymmetry": 0.12}, "Sn4": {"Vzz_1e21_V_per_m2": 18.3, "asymmetry": 0.61}}}, "structure": {"cell": {"a": 4.657, "b": 4.545, "c": 18.753}, "sites": [["La", "2a", 0, 0, 0], ["La", "2b", 0.5, 0, 0.2237], ["Ir", "2a", 0, 0, 0.7963], ["Cu", "2b", 0.5, 0, 0.4398], ["Sn", "2a", 0, 0, 0.3678], ["Sn", "2a", 0, 0, 0.6594], ["Sn", "2b", 0.5, 0, 0.5732], ["Sn", "2b", 0.5, 0, 0.8648]], "relaxed_in": "r²SCAN", "starting_structure": "a calculated one from the Open Quantum Materials Database"}, "ground_state": {"method": "r²SCAN", "program": "dft", "energy_above_hull_meV_per_atom": 9, "magnetic_order": "none"}, "notes_on_the_results": {"notes": ["At Ir, a coarser mesh of k-points changes the gradient by 6%.", "By Löwdin's projections in the DFT code, Ir's d orbitals hold 8.24 electrons, and dxy + dx²−y² − (dxz + dyz)/2 − dz² is +0.01, with z along the axis of Vzz. These counts move charge from anions to cations, so they compare only between sites with like neighbours, and to about 0.03 electron. A positive imbalance makes Vzz more positive, but uneven p orbitals, which aren't counted, often outweigh it.", "The gradient at Ir is less sure than the known error says.", "At La1, La2, Cu, Sn1, Sn2, Sn3 and Sn4, a coarser mesh of k-points may change the gradient by up to a quarter, or by 0.04 × 10²¹ V/m² where it is small."]}, "run_times": {"this_property": ["r²SCAN single point with electric field gradients (8 atoms, 1,944 k-points): 1.9 min on 16 vCPUs (Intel Xeon).", "r²SCAN single point with electric field gradients on a coarser k-mesh as a check (8 atoms, 1,050 k-points): 1.7 min on 4 vCPUs (Intel Xeon).", "r²SCAN single point (8 atoms, 540 k-points): 79 s on 4 vCPUs (AMD EPYC).", "Together these used 43 vCPU-minutes."]}}